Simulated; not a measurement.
{"formula": "Mn2Ni3Si", "space_group": "P6_3/mmc", "property": "altermagnetism and spin splitting", "method": {"name": "r²SCAN", "program": "dft", "known_error": "Its classing of a given order agreed with a second analysis for all 137 antiferromagnets in our tests, so it is as sure as the calculated order and structure."}, "notes": ["The remaining notes are on the crystal's structure and ground state.", "r²SCAN can give a metal moments that are too large, or that the real one lacks, and can choose the wrong order.", "r²SCAN's large moments on Mn made several metals' volumes over 5% too large in our tests."], "structure": {"cell": {"a": 4.761, "c": 7.286}, "sites": [["Mn", "4f", "1/3", "2/3", 0.0655], ["Ni", "6h", 0.8298, 0.6596, 0.25], ["Si", "2a", 0, 0, 0]], "relaxed_in": "r²SCAN", "starting_structure": "a calculated one from the Alexandria database"}, "values": {"is_altermagnet": false, "largest_spin_moment_within_a_sphere_μB": 3.88, "best_other_order_less_best_altermagnet_meV_per_magnetic_atom": -75}, "ground_state": {"method": "r²SCAN", "program": "dft", "energy_above_hull_meV_per_atom": 3, "magnetic_order": "antiferromagnetic"}, "notes_on_the_results": {"notes": ["In the calculated order, spins are opposed in all of the Mn–Mn pairs at 2.69 Å and in all at 2.91 Å. The real crystal's pattern can be another.", "It isn't an altermagnet, since an inversion takes one spin's atoms to the other's, which makes the two spins' bands the same at every k-point. Of the orders that were searched, the best altermagnet lies 75 meV per Mn higher. That compares the best order of each sort on the structure and k-points of the search's rougher runs, and so leaves out what each gains by relaxing."]}}